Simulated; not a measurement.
{"material": "amorphous SiO₂/largely crystalline HfO₂ with an oxide layer of 75% Sc and 25% Nb", "family": "dipole layers between amorphous silica and largely crystalline hafnia", "design": {"dopant": "Sc", "codopant": "Nb", "share": 25}, "added_cations_1e14_per_cm2": {"Nb": 1.81, "Sc": 5.44}, "method": "Learned potentials made this structure. NEP89 quenched the two films, and PET-MAD relaxed them, and then, with every mass set to 25 u, melted the middle of the stack at 5000 K, held it at 3200 K for 4.5 ps, cooled it to 1400 K in 9 ps and then to 100 K, and relaxed it. r²SCAN at 500 eV (PAW, Γ point, dipole correction) then relaxed it for up to 12 steps, towards 0.12 eV/Å. Atoms tagged 0 stayed where the potentials put them, and those tagged 2 moved as one body. The undoped stacks' and crystalline oxides' values were calculated beforehand in the DFT code, with the same PAW files. A threshold shift is the vacuum step of a blank, which is the same stack with a layer of HfO₂, less this stack's.", "check_against_measurements": "This method missed its check: for six elements, differences between mean shifts were 0.32 V off, where 0.25 was allowed and predicting no change gives 0.44. That supports a large change's direction, and not its size. The other quantities are unchecked. No measured shift was compared for Nb. Measured with Sc alone, in other stacks: −0.05 V for a whole film of its oxide, with fixed charge taken out (Adachi et al., ECS Transactions 11(4), 157, 2007).", "limits": "There is no silicon channel, gate metal or fixed charge, and the layer was put at the interface by hand. The potentials have no explicit long-range electrostatics. PET-MAD's energies favour large dipoles more than r²SCAN's do, so it probably exaggerates differences between layers. The slab's free faces can set its gap. The melt's height is fixed by an assumed volume for each oxide, which the added thickness mostly repeats.", "note": "This is one small glass. Its step scatters from glass to glass by 0.6 to 1.2 V, depending on the layer, so only the mean of many is a prediction. A state's shares are as the DFT code divides it among the atoms, and another division would give other shares.", "zero_of_the_shifts": "The blank only adds HfO₂ to HfO₂, which should shift nothing, yet its vacuum step lies 0.26 ± 0.05 V from that of the stack with no layer, for an unknown cause. So the zero of these shifts is unsure by about that much, and those from the blank were mostly more negative than the measured ones. This layer's mean shift is negative from the blank and positive from the stack with no layer, so the calculation doesn't show which way it moves a threshold.", "threshold_shift_of_all_cells_V": {"mean": -0.209, "standard_error": 0.058, "cells": 128, "mean_from_the_stack_with_no_layer": 0.055}, "r2SCAN": {"vacuum_step_hafnia_less_silica_eV": -1.269, "slab_gap_eV": 3.7, "highest_filled_state_shares": {"O": 0.95, "Si": 0.0, "Hf": 0.02, "Nb": 0.01, "Sc": 0.01}, "lowest_empty_state_shares": {"O": 0.16, "Si": 0.01, "Hf": 0.01, "Nb": 0.02, "Sc": 0.79}, "threshold_shift_V": 0.293, "largest_force_left_eV_per_angstrom": 0.08, "dopants": {"Nb": {"effective_coordination_number": 4.36, "oxygen_bond_angstrom": 1.905, "share_of_its_oxygens_on_Si": 0.22, "share_of_its_oxygens_on_Hf": 0.56}, "Sc": {"effective_coordination_number": 4.65, "oxygen_bond_angstrom": 2.069, "share_of_its_oxygens_on_Si": 0.35, "share_of_its_oxygens_on_Hf": 0.57}}, "Si_O_Si_bridges": 42, "oxygens_on_one_Si": 12, "O_O_bonds": 0}, "structure_from_the_learned_potentials": {"cell_angstrom": [10.5, 10.5, 29.0], "elements": "O O O O O O Si O Si Si Si O O O O O Si Si Si O O O O O O Si Si Si O O O Si O O O O Si O O O O Si O O O O Si Si O O Si Si O O Si O O O O O Si Si Si Si O O O Si O O O Si O O Hf O O Hf O Hf O O O Hf O Hf O O O O Hf O Hf Hf Hf Hf O O O O O O Hf O O O Hf O Hf O O O O Hf O O Hf Hf O O O Hf O O Hf O Hf O O O Hf Hf O O O Hf Hf O O O O Hf O O Nb O O O O O O Sc O O O Sc O Sc O Nb Sc O Sc O Sc O", "tags": "1011100110110100010100100110001000010111100100001000111100111110010101012111221222212211122121112112112221111211222212122112211221112212211122211111111111111111111111", "positions_angstrom": [[8.001, 2.424, 10.108], [5.072, 6.774, 6.477], [4.562, 6.913, 10.02], [8.34, 4.414, 11.864], [0.409, 8.808, 12.408], [7.881, 7.636, 6.14], [1.552, 8.604, 6.482], [6.498, 8.477, 10.891], [3.312, 5.792, 9.731], [4.148, 9.952, 6.315], [7.469, 1.691, 14.295], [3.556, 4.555, 10.762], [2.979, 3.093, 6.384], [4.016, 2.253, 12.212], [3.766, 5.393, 8.207], [9.77, 1.144, 8.572], [4.413, 2.364, 6.616], [7.153, 9.949, 10.975], [8.202, 1.289, 8.976], [0.988, 10.34, 18.272], [1.189, 4.68, 7.966], [5.832, 3.13, 6.308], [3.737, 10.193, 12.928], [2.469, 7.542, 7.347], [9.342, 5.638, 5.419], [9.996, 7.522, 12.973], [4.361, 0.717, 11.788], [9.357, 4.074, 5.866], [6.7, 7.83, 8.332], [0.802, 9.751, 7.346], [1.684, 6.246, 9.746], [0.252, 5.694, 8.827], [4.373, 0.968, 5.768], [9.897, 6.681, 7.827], [2.63, 5.498, 5.884], [7.195, 6.097, 10.194], [3.447, 0.871, 8.769], [7.788, 2.092, 12.737], [0.438, 10.031, 10.077], [5.966, 3.574, 11.302], [9.326, 6.862, 11.665], [7.42, 2.819, 6.588], [1.883, 1.278, 8.586], [0.866, 1.302, 16.032], [0.444, 3.66, 5.778], [4.423, 2.023, 8.204], [1.805, 4.212, 6.509], [0.62, 0.262, 8.585], [9.537, 8.07, 16.563], [3.784, 10.035, 7.908], [9.432, 7.019, 6.287], [6.34, 7.835, 6.754], [5.97, 0.396, 11.591], [9.693, 5.093, 9.834], [6.165, 7.306, 9.817], [0.704, 6.732, 13.72], [8.34, 2.939, 5.18], [7.462, 1.465, 7.521], [0.69, 3.73, 14.196], [3.688, 0.494, 10.323], [4.477, 3.808, 11.915], [8.595, 5.661, 10.888], [2.655, 7.624, 16.281], [3.541, 6.37, 6.932], [8.438, 3.956, 7.264], [7.498, 10.432, 9.475], [2.795, 9.296, 5.61], [7.483, 3.084, 11.513], [5.598, 9.187, 6.19], [8.646, 9.952, 11.669], [0.24, 7.899, 5.743], [10.289, 10.145, 11.588], [7.76, 3.118, 21.802], [0.995, 4.718, 16.873], [7.891, 6.53, 19.528], [8.932, 10.188, 18.114], [7.759, 10.119, 21.803], [3.921, 1.364, 22.299], [8.921, 4.68, 20.154], [1.256, 6.613, 23.395], [7.804, 1.366, 23.76], [10.288, 6.615, 22.001], [10.287, 3.115, 22.003], [2.301, 3.226, 19.739], [2.551, 4.864, 23.771], [1.256, 3.113, 23.395], [6.482, 4.941, 19.62], [9.754, 6.572, 18.69], [6.678, 8.661, 15.792], [7.803, 4.865, 23.758], [6.51, 3.112, 23.389], [8.934, 8.505, 20.099], [9.173, 4.864, 22.287], [7.601, 3.077, 19.619], [4.949, 1.384, 18.513], [5.112, 9.65, 14.858], [0.11, 1.364, 23.815], [3.692, 4.814, 20.197], [1.172, 8.309, 20.003], [5.364, 1.363, 23.82], [1.293, 5.03, 19.683], [3.736, 8.475, 20.122], [1.256, 10.112, 23.395], [0.109, 4.865, 23.817], [2.51, 6.617, 21.813], [0.671, 2.587, 18.849], [7.609, 10.168, 19.622], [6.544, 8.132, 19.5], [2.306, 9.987, 19.778], [10.286, 10.113, 22.004], [3.622, 3.051, 18.229], [8.815, 1.406, 20.076], [5.034, 10.113, 22.008], [6.51, 6.612, 23.388], [2.551, 1.367, 23.772], [5.363, 8.362, 23.82], [4.883, 4.689, 18.423], [9.174, 1.364, 22.287], [6.191, 2.989, 17.975], [2.508, 3.118, 21.812], [7.761, 6.617, 21.802], [2.408, 6.672, 19.655], [9.219, 5.364, 15.547], [2.551, 8.366, 23.769], [3.923, 8.363, 22.298], [4.299, 7.876, 13.885], [7.23, 4.441, 16.279], [5.363, 4.863, 23.82], [7.802, 8.365, 23.757], [6.103, 10.23, 18.148], [10.236, 8.531, 18.403], [4.94, 8.503, 18.394], [0.109, 8.362, 23.817], [5.034, 3.113, 22.008], [3.587, 10.181, 18.236], [6.51, 10.112, 23.389], [9.174, 8.363, 22.287], [8.807, 7.881, 13.985], [3.406, 1.351, 20.14], [4.106, 6.574, 18.469], [5.035, 6.612, 22.006], [3.921, 4.863, 22.299], [2.508, 10.12, 21.813], [5.211, 4.914, 16.461], [8.013, 7.403, 15.693], [7.468, 6.3, 17.459], [6.46, 0.436, 14.284], [4.449, 4.708, 13.24], [8.894, 1.395, 15.011], [2.622, 6.254, 15.434], [6.878, 2.999, 15.033], [10.03, 1.39, 17.686], [4.112, 0.494, 15.871], [4.212, 8.168, 16.471], [1.807, 7.63, 17.675], [10.245, 4.598, 18.456], [6.827, 5.978, 14.895], [2.538, 8.522, 13.372], [6.252, 1.43, 20.006], [0.564, 5.24, 15.183], [0.124, 1.798, 14.221], [0.294, 0.872, 12.474], [2.309, 0.096, 16.528], [8.716, 3.305, 17.783], [4.747, 5.934, 14.7], [2.061, 8.89, 15.33]]}, "structure_after_r2SCAN": {"cell_angstrom": [10.5, 10.5, 29.0], "elements": "O O O O O O Si O Si Si Si O O O O O Si Si Si O O O O O O Si Si Si O O O Si O O O O Si O O O O Si O O O O Si Si O O Si Si O O Si O O O O O Si Si Si Si O O O Si O O O Si O O Hf O O Hf O Hf O O O Hf O Hf O O O O Hf O Hf Hf Hf Hf O O O O O O Hf O O O Hf O Hf O O O O Hf O O Hf Hf O O O Hf O O Hf O Hf O O O Hf Hf O O O Hf Hf O O O O Hf O O Nb O O O O O O Sc O O O Sc O Sc O Nb Sc O Sc O Sc O", "tags": "1011100110110100010100100110001000010111100100001000111100111110010101012111221222212211122121112112112221111211222212122112211221112212211122211111111111111111111111", "positions_angstrom": [[8.01, 2.39, 10.142], [5.072, 6.774, 6.477], [4.536, 6.914, 10.018], [8.359, 4.433, 11.832], [0.335, 8.848, 12.313], [7.881, 7.636, 6.14], [1.552, 8.604, 6.482], [6.476, 8.467, 10.869], [3.31, 5.771, 9.723], [4.148, 9.952, 6.315], [7.367, 1.701, 14.311], [3.596, 4.492, 10.678], [2.979, 3.093, 6.384], [3.977, 2.22, 12.151], [3.766, 5.393, 8.207], [9.77, 1.144, 8.572], [4.413, 2.364, 6.616], [7.12, 9.945, 10.918], [8.202, 1.289, 8.976], [0.78, 10.456, 17.906], [1.189, 4.68, 7.966], [5.832, 3.13, 6.308], [3.724, 10.154, 12.831], [2.469, 7.542, 7.347], [9.342, 5.638, 5.419], [9.917, 7.538, 12.782], [4.346, 0.696, 11.739], [9.357, 4.074, 5.866], [6.7, 7.83, 8.332], [0.802, 9.751, 7.346], [1.679, 6.228, 9.757], [0.252, 5.694, 8.827], [4.373, 0.968, 5.768], [9.897, 6.681, 7.827], [2.63, 5.498, 5.884], [7.136, 6.047, 10.144], [3.447, 0.871, 8.769], [7.97, 2.116, 12.808], [0.428, 9.982, 10.023], [5.999, 3.506, 11.402], [9.317, 6.908, 11.426], [7.42, 2.819, 6.588], [1.883, 1.278, 8.586], [0.746, 1.447, 15.671], [0.444, 3.66, 5.778], [4.423, 2.023, 8.204], [1.805, 4.212, 6.509], [0.62, 0.262, 8.585], [9.323, 8.218, 16.318], [3.784, 10.035, 7.908], [9.432, 7.019, 6.287], [6.34, 7.835, 6.754], [5.966, 0.422, 11.538], [9.658, 5.024, 9.754], [6.139, 7.292, 9.802], [0.657, 6.75, 13.473], [8.34, 2.939, 5.18], [7.462, 1.465, 7.521], [0.512, 3.806, 13.925], [3.677, 0.444, 10.292], [4.46, 3.76, 11.88], [8.565, 5.635, 10.788], [2.465, 7.727, 16.059], [3.541, 6.37, 6.932], [8.438, 3.956, 7.264], [7.476, 10.422, 9.421], [2.795, 9.296, 5.61], [7.532, 3.066, 11.554], [5.598, 9.187, 6.19], [8.609, 9.971, 11.606], [0.24, 7.899, 5.743], [10.241, 10.168, 11.498], [7.485, 3.282, 21.52], [0.963, 4.697, 16.638], [7.695, 6.673, 19.271], [8.714, 10.368, 17.856], [7.484, 10.283, 21.52], [3.646, 1.528, 22.017], [8.707, 4.82, 19.854], [0.981, 6.778, 23.112], [7.529, 1.53, 23.477], [10.013, 6.78, 21.718], [10.012, 3.279, 21.72], [2.025, 3.37, 19.435], [2.276, 5.028, 23.488], [0.981, 3.278, 23.112], [6.254, 5.095, 19.389], [9.568, 6.738, 18.451], [6.473, 8.58, 15.542], [7.528, 5.03, 23.475], [6.236, 3.277, 23.106], [8.688, 8.662, 19.824], [8.898, 5.029, 22.004], [7.395, 3.218, 19.364], [4.717, 1.54, 18.26], [4.951, 9.694, 14.634], [-0.165, 1.528, 23.533], [3.419, 4.978, 19.928], [0.936, 8.489, 19.72], [5.089, 1.527, 23.538], [1.04, 5.172, 19.367], [3.484, 8.655, 19.846], [0.982, 10.277, 23.113], [-0.166, 5.029, 23.534], [2.235, 6.781, 21.531], [0.43, 2.694, 18.529], [7.382, 10.329, 19.342], [6.331, 8.25, 19.183], [2.061, 10.167, 19.481], [10.011, 10.278, 21.721], [3.409, 3.206, 17.975], [8.562, 1.559, 19.845], [4.759, 10.278, 21.725], [6.235, 6.777, 23.106], [2.276, 1.531, 23.489], [5.088, 8.527, 23.538], [4.65, 4.85, 18.224], [8.899, 1.528, 22.005], [5.986, 3.151, 17.738], [2.234, 3.282, 21.529], [7.486, 6.782, 21.519], [2.145, 6.82, 19.382], [9.192, 5.462, 15.442], [2.276, 8.53, 23.486], [3.648, 8.528, 22.015], [4.185, 7.849, 13.684], [7.027, 4.448, 16.131], [5.088, 5.028, 23.537], [7.528, 8.529, 23.474], [5.877, 10.382, 17.889], [10.007, 8.708, 18.144], [4.704, 8.663, 18.158], [-0.166, 8.527, 23.534], [4.76, 3.278, 21.725], [3.366, 10.352, 17.962], [6.236, 10.277, 23.107], [8.899, 8.528, 22.004], [8.692, 7.833, 13.755], [3.155, 1.508, 19.864], [3.864, 6.733, 18.215], [4.76, 6.777, 21.723], [3.646, 5.028, 22.016], [2.234, 10.284, 21.53], [5.042, 5.06, 16.279], [7.872, 7.395, 15.478], [7.348, 6.333, 17.21], [6.43, 0.414, 14.18], [4.32, 4.688, 13.161], [8.74, 1.502, 15.174], [2.467, 6.358, 15.214], [6.632, 3.008, 14.871], [9.811, 1.519, 17.234], [3.979, 0.571, 15.602], [3.991, 8.327, 16.248], [1.568, 7.723, 17.41], [10.016, 4.767, 18.09], [6.756, 5.915, 14.658], [2.394, 8.376, 13.202], [6.008, 1.583, 19.743], [0.505, 5.279, 14.98], [-0.169, 1.937, 13.969], [0.228, 0.934, 12.32], [2.148, 0.218, 16.213], [8.492, 3.434, 17.496], [4.685, 6.002, 14.514], [1.886, 8.96, 15.068]]}, "run_times": ["melt and quench of 2 cells with the learned potential PET-MAD, 64 runs (166 atoms): 2,977 to 4,756 s each on 4 vCPUs (AMD EPYC, Intel Xeon).", "r²SCAN relaxation, 128 runs (166 atoms): 106 to 1,069 s each on 16 vCPUs (AMD EPYC, Intel Xeon).", "HSE06 single point, 4 runs (166 atoms): 467 to 502 s each on 16 vCPUs (AMD EPYC)."]}